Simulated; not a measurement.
{"formula": "YSc3Se6", "space_group": "P2_1/m", "property": "point defect", "of": {"defect": "Mg on Y's site"}, "method": {"name": "r²SCAN supercell at one k-point, searched from several starting structures in PBEsol, corrected for its size, and set against HSE06's band edges", "program": "VASP 6.6.1, with our DFT code for the band edges and the permittivity, and pydefect 0.10.1 for the correction", "known_error": "Twenty-four acceptors' levels were 0.26 eV from measured ones on average, and mostly too deep; formation energies were 0.5 eV off for Schottky and Frenkel pairs, nearly all in halides, and a like calculation of neutral oxygen vacancies was 0.8 eV off."}, "notes": ["Charges from +1 to −1 were calculated, in a supercell of 60 atoms whose images lie 11.4 Å apart. There, at one mean-value k-point, away from Γ, VASP relaxed eight defect structures with PBEsol, and then, with r²SCAN, the best at each charge that the defect held. A relaxation stops, often at its first step in the second functional, once it is predicted to gain under 4 meV more in the first or 8 meV in the second, and that gain is counted. One that runs out of steps may have up to 50 meV left. The size correction (after Kumagai and Oba) uses a static permittivity of 18 to 22 by axis.", "Only the nearest neighbours are listed, so longer bonds may be left out."], "caution": "Some of these results are doubtful; see the notes after them.", "structure": {"cell": {"a": 11.561, "b": 3.909, "c": 11.381, "beta": 112.37}, "sites": [["Y", "2e", 0.0491, 0.25, 0.2056], ["Sc", "2e", 0.1662, 0.25, 0.5957], ["Sc", "2e", 0.437, 0.25, 0.338], ["Sc", "2e", 0.7058, 0.25, 0.9802], ["Se", "2e", 0.1064, 0.25, 0.9684], ["Se", "2e", 0.3923, 0.25, 0.5616], ["Se", "2e", 0.4534, 0.25, 0.113], ["Se", "2e", 0.7418, 0.25, 0.757], ["Se", "2e", 0.7911, 0.25, 0.2385], ["Se", "2e", 0.9264, 0.25, 0.5878]], "relaxed_in": "r²SCAN", "starting_structure": "a calculated one from the Alexandria database"}, "values": {"host_band_gap_eV": 1.17, "stable_charges": [0, -1], "transition_levels": [{"charges": "0/-1", "above_valence_band_eV": 0.03, "below_conduction_band_eV": 1.14, "kind": "shallow acceptor"}], "formation_energy_with_fermi_level_at_valence_band_top_eV": {"0": 1.18, "-1": 1.2}, "formation_energy_with_fermi_level_in_mid_gap_eV": 0.62, "growth_for_these_energies": {"favours_the_defect": "most", "chemical_potentials_from_elements_at_0_K_eV": {"Mg": -2.99, "Y": -5.5}, "in_equilibrium_with": ["the phases into which the crystal would decompose, in its place", "elemental Se", "solid Sc₂Se₃ from the Materials Project", "solid Y₂Se₃ from the Materials Project", "solid MgSc₂Se₄ from the Materials Project"]}}, "ground_state": {"method": "r²SCAN", "program": "our DFT code", "energy_above_hull_meV_per_atom": 38, "magnetic_order": "none"}, "notes_on_the_results": {"notes": ["Aligned by the mean electrostatic potential, HSE06's valence-band top lies 0.21 eV below r²SCAN's, and its conduction-band bottom 0.18 eV above r²SCAN's, whose gap is 0.78 eV with the supercell's settings. Unless it is said below, a deep level stays put while those edges move, so its depth changes by that edge's shift.", "The level (0/−1) is shallow: no deeper state of its hole was found by a search that began in PBEsol, and a hydrogen-like model with a calculated band mass of 0.72 free-electron masses binds it by roughly 0.025 eV.", "At a charge of −1, it has 8 Se at 2.70 to 3.24 Å, where Y had 8 Se at 2.87 to 3.14 Å.", "These energies put the crystal 38 meV per atom above its competing phases of other formulas, so it is taken as level with them, which narrows the chemical potentials' range or fixes them.", "The remaining notes are on the crystal's structure and ground state.", "At its size, the gap in r²SCAN is typically 20 to 40% too narrow, by our tests, and can be under half the real one."]}, "run_times": {"this_property": ["Our DFT code, r²SCAN single point (20 atoms, 24 k-points): 44 s on 4 vCPUs (Intel Xeon).", "Our DFT code, HSE06 single point (20 atoms, 48 k-points): 3.9 min on 32 vCPUs (Intel Xeon).", "Our DFT code, r²SCAN single point with band energies (20 atoms, 48 k-points, bands at 4 k-points): 11 s on 16 vCPUs (AMD EPYC).", "Our DFT code, r²SCAN DFPT Γ-point phonons, permittivity and Born charges with their ground state (20 atoms, 90 k-points, further k-points of its own for the field's response): 5.5 min on 16 vCPUs (AMD EPYC).", "pydefect, finite-size charge corrections, 7 runs: 2 s each on 4 vCPUs (Intel Xeon), summing to 14 s.", "Its runs, timed or not, include those on the perfect crystal, and any on an element, but not those behind its hull of competing phases."]}}